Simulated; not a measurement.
{"formula": "MgInBr3", "space_group": "Pnma", "property": "Bader charges", "method": {"name": "r²SCAN+rVV10, with Bader's analysis of the density", "program": "our DFT code", "known_error": "In our tests on over 100 crystals, our DFT code's and VASP's mean charges of an element differed by 0.01 e in the median, and by about 0.3 e at most, in perchlorates, where our DFT code's match a calculation with all the electrons."}, "notes": ["Sites are numbered by element in the order of the structure's list, and are given only where an element's atoms differ by 0.05 e or more.", "A Bader charge is not an oxidation state: in a salt it's usually smaller, and in an alloy it also counts how the atoms share the space.", "Our own script averages the atoms' charges, and gives any maximum of the density on a bond between two like atoms of a non-metal or metalloid to those atoms.", "The remaining notes are on the crystal's structure and ground state.", "The gap of a halide in r²SCAN+rVV10 is typically 25 to 35% too narrow, by our tests."], "structure": {"cell": {"a": 9.415, "b": 3.926, "c": 15.235}, "sites": [["Mg", "4c", 0.1612, 0.25, 0.0553], ["In", "4c", 0.4666, 0.25, 0.8248], ["Br", "4c", 0.0241, 0.25, 0.8982], ["Br", "4c", 0.1725, 0.25, 0.4977], ["Br", "4c", 0.2752, 0.25, 0.2108]], "relaxed_in": "r²SCAN+rVV10", "starting_structure": "a measured one from the Crystallography Open Database"}, "values": {"mean_charges_e": {"Mg": 1.71, "In": 0.74, "Br": -0.82}, "charges_of_unlike_sites_e": {"Br1": -0.86, "Br2": -0.83, "Br3": -0.77}, "mean_basin_volumes_Å3": {"Mg": 5.9, "In": 29.0, "Br": 35.3}}, "ground_state": {"method": "r²SCAN+rVV10", "program": "our DFT code", "energy_above_hull_meV_per_atom": 4, "magnetic_order": "none"}, "run_times": {"this_property": ["Our DFT code, r²SCAN+rVV10 single point with Bader charges (20 atoms, 72 k-points): 14 s on 16 vCPUs (AMD EPYC)."]}}